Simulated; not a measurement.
{"material": "amorphous SiO₂/largely crystalline HfO₂ with an oxide layer of Sn, at 10.9×10¹⁴ cations/cm²", "family": "thinner and thicker dipole layers between amorphous silica and largely crystalline hafnia", "design": {"dopant": "Sn", "codopant": null, "share": 50, "cations": 12}, "added_cations_1e14_per_cm2": {"Sn": 10.88}, "method": "Learned potentials made this structure. NEP89 quenched the two films, and PET-MAD relaxed them, and then, with every mass set to 25 u, melted the middle of the stack at 5000 K, held it at 3200 K for 4.5 ps, cooled it to 1400 K in 9 ps and then to 100 K, and relaxed it. r²SCAN at 500 eV (PAW, Γ point, dipole correction) then relaxed it for up to 12 steps, towards 0.12 eV/Å. Atoms tagged 0 stayed where the potentials put them, and those tagged 2 moved as one body. The undoped stacks' and crystalline oxides' values were calculated beforehand in the DFT code, with the same PAW files. A threshold shift is the vacuum step of a blank, which is the same stack with a layer of HfO₂, less this stack's. The blank's layer has as many cations as this one. What HSE06 adds to the blank is taken from a blank with eight. No cell was tested for whether bonds still join the silica to the hafnia.", "check_against_measurements": "At this dose the method failed its check. With La, Al and Y, mean shifts from the blank were 0.37 V off, where predicting no shift gives 0.29, though the three came out in the measured order. From the stack with no layer, which wasn't the check's zero, they were 0.20 V off. The measured values were interpolated or scaled from other doses, and the other elements and quantities are unchecked at this one. No measured shift was compared for Sn.", "limits": "There is no silicon channel, gate metal or fixed charge, and the layer was put at the interface by hand. The potentials have no explicit long-range electrostatics. PET-MAD's energies favour large dipoles more than r²SCAN's do, so it probably exaggerates differences between layers. The slab's free faces can set its gap. The melt's height is fixed by an assumed volume for each oxide, which the added thickness mostly repeats.", "note": "This is one small glass. Its step scatters from glass to glass by 0.6 to 1.2 V, depending on the layer, so only the mean of many is a prediction. A state's shares are as the DFT code divides it among the atoms, and another division would give other shares.", "zero_of_the_shifts": "The blank only adds HfO₂ to HfO₂, which should shift nothing, yet its vacuum step lies 0.41 ± 0.05 V from that of the stack with no layer, for an unknown cause. So the zero of these shifts is unsure by about that much, and those from the blank were mostly more negative than the measured ones.", "threshold_shift_of_all_cells_V": {"mean": 0.073, "standard_error": 0.07, "cells": 122, "mean_from_the_stack_with_no_layer": 0.473}, "r2SCAN": {"vacuum_step_hafnia_less_silica_eV": -2.446, "slab_gap_eV": 2.227, "highest_filled_state_shares": {"O": 0.95, "Si": 0.02, "Hf": 0.0, "Sn": 0.03}, "lowest_empty_state_shares": {"O": 0.6, "Si": 0.02, "Hf": 0.04, "Sn": 0.34}, "threshold_shift_V": 0.464, "largest_force_left_eV_per_angstrom": 0.074, "dopants": {"Sn": {"effective_coordination_number": 4.9, "oxygen_bond_angstrom": 2.015, "share_of_its_oxygens_on_Si": 0.32, "share_of_its_oxygens_on_Hf": 0.59}}, "Si_O_Si_bridges": 39, "oxygens_on_one_Si": 18, "O_O_bonds": 0}, "structure_from_the_learned_potentials": {"cell_angstrom": [10.5, 10.5, 31.0], "elements": "O O O O Si O Si O O O O O Si O O Si Si Si O Si Si O O O Si O Si O O Si O O O Si O O O O O Si Si O O Si O O O O O Si Si O O O O O O Si Si O Si O O O Si Si O O Si O O Si O O Hf Hf O O O O O O O O O Hf Hf O Hf O Hf Hf Hf Hf O O Hf O Hf O O O O O O O O Hf Hf O Hf Hf Hf O O O Hf O O O O O O Hf O Hf O O O O O O Hf Hf O O O Hf O O O O Hf Hf Sn Sn Sn Sn O Sn O Sn O O O O O O O O O O Sn O O Sn O O O O O O O Sn O Sn O Sn O Sn", "tags": "101100001101111010111001000011101101111100010001011101000000111001010010112112121122211212111222212212111212222211222221211211111212212111122212111111111111111111111111111111111111", "positions_angstrom": [[0.796, 7.544, 12.45], [8.443, 6.073, 7.961], [3.24, 2.333, 16.051], [7.584, 1.39, 11.914], [9.724, 2.888, 8.442], [2.887, 0.908, 8.146], [4.263, 3.494, 7.114], [10.034, 6.24, 5.951], [0.842, 8.98, 10.275], [7.095, 10.331, 9.907], [4.219, 4.968, 6.447], [9.965, 6.434, 10.521], [3.181, 0.17, 9.534], [2.771, 7.206, 10.718], [5.96, 5.87, 12.355], [7.697, 0.242, 5.972], [7.507, 1.397, 10.274], [8.454, 5.959, 6.327], [7.653, 5.698, 10.342], [1.686, 4.338, 13.287], [9.023, 6.279, 14.767], [3.634, 6.554, 8.309], [2.22, 6.694, 6.145], [4.236, 3.169, 11.401], [1.938, 1.7, 7.06], [7.77, 4.581, 5.737], [6.352, 8.117, 6.231], [4.83, 7.526, 6.087], [5.376, 7.37, 10.215], [4.975, 3.309, 9.964], [4.423, 0.658, 10.458], [3.028, 2.708, 6.358], [8.909, 8.728, 9.075], [9.013, 5.639, 9.443], [8.655, 2.882, 7.254], [8.944, 1.939, 9.606], [3.635, 1.03, 13.709], [0.418, 4.884, 12.47], [1.944, 0.782, 10.486], [6.107, 5.983, 10.737], [7.491, 9.409, 8.615], [9.236, 10.458, 5.528], [0.541, 7.594, 8.045], [1.816, 8.313, 11.438], [6.641, 9.567, 5.499], [3.904, 3.24, 8.706], [10.012, 4.357, 9.077], [8.488, 0.471, 14.247], [6.643, 8.289, 7.814], [3.87, 7.562, 9.573], [6.238, 3.539, 18.489], [3.515, 9.1, 9.146], [7.672, 0.173, 7.606], [10.312, 7.157, 15.219], [0.144, 10.117, 7.813], [0.609, 8.67, 5.644], [5.844, 3.1, 6.943], [0.024, 8.908, 8.894], [0.727, 7.261, 6.445], [7.322, 1.73, 5.419], [10.247, 6.331, 12.12], [2.22, 7.731, 16.521], [6.359, 1.977, 14.294], [1.306, 0.767, 5.888], [0.179, 10.134, 6.183], [7.13, 0.821, 13.374], [0.671, 2.4, 7.861], [8.97, 6.434, 13.13], [3.73, 6.478, 6.712], [7.495, 7.1, 5.685], [6.369, 2.471, 9.804], [7.357, 3.101, 6.326], [5.096, 8.879, 21.902], [9.266, 4.747, 15.259], [7.406, 7.174, 25.152], [1.056, 3.665, 21.45], [7.597, 5.305, 21.675], [8.554, 1.925, 25.58], [10.129, 3.659, 19.973], [8.88, 3.676, 23.767], [5.193, 3.767, 19.792], [2.304, 7.72, 19.523], [3.304, 5.421, 25.578], [0.906, 3.672, 23.575], [0.867, 8.924, 25.533], [0.989, 0.138, 21.479], [5.238, 1.597, 15.83], [8.555, 8.923, 25.581], [6.461, 3.621, 21.528], [6.155, 3.677, 23.568], [3.703, 9.085, 20.372], [3.53, 7.435, 17.864], [1.007, 7.333, 21.362], [7.406, 3.675, 25.154], [3.31, 8.928, 25.577], [6.114, 8.926, 25.522], [4.746, 8.927, 24.047], [0.068, 2.044, 15.643], [9.998, 8.925, 24.058], [3.309, 1.925, 25.576], [7.758, 8.493, 18.005], [3.625, 3.675, 23.759], [10.183, 1.877, 21.797], [2.139, 1.902, 21.92], [2.643, 3.472, 20.011], [3.63, 7.175, 23.767], [4.353, 9.244, 18.37], [4.745, 1.927, 24.047], [7.409, 0.174, 25.154], [0.865, 1.926, 25.535], [9.997, 1.926, 24.059], [2.159, 3.673, 25.157], [6.519, 0.09, 21.433], [10.0, 9.794, 16.882], [8.878, 7.178, 23.762], [6.109, 5.426, 25.524], [2.159, 7.175, 25.158], [6.156, 7.173, 23.566], [0.908, 7.178, 23.573], [5.0, 5.292, 21.872], [3.629, 0.178, 23.76], [10.267, 5.474, 21.854], [10.166, 0.088, 19.849], [2.164, 0.174, 25.159], [7.268, 6.467, 19.578], [9.002, 5.431, 20.115], [4.7, 10.154, 15.76], [7.529, 3.422, 19.554], [4.686, 7.078, 20.03], [0.861, 5.429, 25.526], [6.428, 4.706, 17.452], [8.552, 5.428, 25.577], [4.743, 5.424, 24.049], [6.302, 7.016, 21.345], [6.113, 1.928, 25.521], [5.0, 2.132, 21.965], [9.931, 7.301, 19.94], [8.978, 1.845, 19.996], [10.249, 8.958, 21.94], [8.882, 0.175, 23.768], [0.908, 0.174, 23.578], [6.157, 0.174, 23.568], [9.994, 3.875, 16.868], [9.993, 5.428, 24.053], [0.728, 8.732, 15.791], [7.339, 6.458, 17.472], [1.816, 1.585, 14.789], [6.01, 9.319, 17.204], [4.273, 7.698, 14.301], [3.73, 5.234, 20.158], [6.981, 0.431, 16.601], [8.962, 0.814, 16.162], [2.957, 5.175, 12.818], [9.05, 2.187, 17.72], [5.511, 7.387, 17.062], [9.071, 5.364, 17.999], [6.079, 10.076, 13.212], [1.736, 10.095, 14.797], [5.327, 4.874, 9.904], [1.553, 4.313, 14.908], [7.697, 6.813, 15.532], [7.501, 8.724, 21.204], [8.838, 9.029, 19.677], [5.568, 2.322, 17.69], [2.449, 0.24, 19.986], [4.546, 5.884, 13.686], [1.283, 4.137, 17.525], [2.261, 8.92, 21.796], [2.154, 5.559, 21.329], [7.659, 0.258, 19.684], [3.604, 5.412, 18.088], [4.483, 4.811, 15.339], [4.974, 0.345, 20.224], [3.189, 1.579, 11.792], [7.574, 1.897, 21.601], [3.605, 1.813, 20.54], [2.787, 9.342, 12.255], [4.216, 9.549, 13.737], [1.779, 2.666, 13.007], [2.897, 4.339, 16.441]]}, "structure_after_r2SCAN": {"cell_angstrom": [10.5, 10.5, 31.0], "elements": "O O O O Si O Si O O O O O Si O O Si Si Si O Si Si O O O Si O Si O O Si O O O Si O O O O O Si Si O O Si O O O O O Si Si O O O O O O Si Si O Si O O O Si Si O O Si O O Si O O Hf Hf O O O O O O O O O Hf Hf O Hf O Hf Hf Hf Hf O O Hf O Hf O O O O O O O O Hf Hf O Hf Hf Hf O O O Hf O O O O O O Hf O Hf O O O O O O Hf Hf O O O Hf O O O O Hf Hf Sn Sn Sn Sn O Sn O Sn O O O O O O O O O O Sn O O Sn O O O O O O O Sn O Sn O Sn O Sn", "tags": "101100001101111010111001000011101101111100010001011101000000111001010010112112121122211212111222212212111212222211222221211211111212212111122212111111111111111111111111111111111111", "positions_angstrom": [[0.78, 7.518, 12.418], [8.443, 6.073, 7.961], [2.934, 2.199, 15.847], [7.61, 1.434, 11.807], [9.724, 2.888, 8.442], [2.887, 0.908, 8.146], [4.263, 3.494, 7.114], [10.034, 6.24, 5.951], [0.844, 9.004, 10.269], [7.075, 10.325, 9.896], [4.219, 4.968, 6.447], [10.009, 6.528, 10.378], [3.188, 0.175, 9.532], [2.735, 7.146, 10.663], [5.944, 5.698, 12.259], [7.697, 0.242, 5.972], [7.524, 1.393, 10.183], [8.454, 5.959, 6.327], [7.708, 5.714, 10.352], [1.48, 4.342, 13.124], [8.756, 6.249, 14.453], [3.634, 6.554, 8.309], [2.22, 6.694, 6.145], [4.346, 3.251, 11.369], [1.938, 1.7, 7.06], [7.77, 4.581, 5.737], [6.352, 8.117, 6.231], [4.83, 7.526, 6.087], [5.361, 7.357, 10.236], [5.04, 3.336, 9.889], [4.44, 0.693, 10.436], [3.028, 2.708, 6.358], [8.908, 8.742, 9.084], [9.034, 5.649, 9.402], [8.655, 2.882, 7.254], [8.976, 1.913, 9.576], [3.546, 0.979, 13.582], [0.21, 4.879, 12.312], [1.962, 0.808, 10.493], [6.141, 5.962, 10.666], [7.491, 9.409, 8.615], [9.236, 10.458, 5.528], [0.541, 7.594, 8.045], [1.797, 8.263, 11.377], [6.641, 9.567, 5.499], [3.904, 3.24, 8.706], [10.012, 4.357, 9.077], [8.374, 0.315, 14.054], [6.643, 8.289, 7.814], [3.864, 7.551, 9.564], [6.021, 3.566, 18.048], [3.521, 9.101, 9.176], [7.672, 0.173, 7.606], [10.036, 6.996, 15.147], [0.144, 10.117, 7.813], [0.609, 8.67, 5.644], [5.844, 3.1, 6.943], [0.024, 8.908, 8.894], [0.727, 7.261, 6.445], [7.322, 1.73, 5.419], [10.182, 6.383, 11.974], [2.027, 7.792, 16.05], [6.262, 1.921, 14.049], [1.306, 0.767, 5.888], [0.179, 10.134, 6.183], [7.07, 0.768, 13.17], [0.671, 2.4, 7.861], [8.844, 6.588, 12.863], [3.73, 6.478, 6.712], [7.495, 7.1, 5.685], [6.398, 2.467, 9.702], [7.357, 3.101, 6.326], [4.885, 8.914, 21.445], [8.929, 4.688, 14.838], [7.177, 7.19, 24.681], [0.854, 3.689, 20.993], [7.385, 5.322, 21.248], [8.324, 1.941, 25.109], [9.91, 3.673, 19.561], [8.651, 3.692, 23.296], [5.008, 3.869, 19.348], [2.066, 7.73, 19.078], [3.074, 5.437, 25.106], [0.677, 3.688, 23.103], [0.638, 8.94, 25.061], [0.775, 0.171, 21.013], [4.999, 1.573, 15.462], [8.326, 8.939, 25.109], [6.249, 3.651, 21.071], [5.925, 3.693, 23.096], [3.473, 9.1, 19.942], [3.296, 7.453, 17.414], [0.786, 7.339, 20.88], [7.177, 3.69, 24.682], [3.08, 8.944, 25.105], [5.884, 8.942, 25.05], [4.516, 8.943, 23.576], [-0.14, 2.022, 15.326], [9.768, 8.941, 23.587], [3.079, 1.941, 25.105], [7.567, 8.478, 17.632], [3.396, 3.69, 23.288], [9.974, 1.892, 21.352], [1.934, 1.92, 21.461], [2.467, 3.498, 19.586], [3.4, 7.191, 23.296], [4.102, 9.257, 17.955], [4.516, 1.942, 23.575], [7.18, 0.189, 24.682], [0.635, 1.942, 25.064], [9.768, 1.942, 23.588], [1.93, 3.689, 24.686], [6.302, 0.112, 20.972], [9.819, 9.747, 16.622], [8.649, 7.194, 23.291], [5.879, 5.441, 25.053], [1.93, 7.19, 24.686], [5.926, 7.189, 23.094], [0.678, 7.193, 23.102], [4.772, 5.312, 21.426], [3.399, 0.193, 23.289], [10.059, 5.499, 21.392], [9.975, 0.139, 19.383], [1.934, 0.19, 24.687], [7.012, 6.414, 19.139], [8.781, 5.429, 19.658], [4.565, 10.077, 15.429], [7.31, 3.432, 19.113], [4.452, 7.117, 19.614], [0.632, 5.445, 25.054], [6.24, 4.682, 16.966], [8.322, 5.443, 25.105], [4.513, 5.44, 23.578], [6.091, 7.035, 20.892], [5.884, 1.943, 25.049], [4.778, 2.155, 21.487], [9.707, 7.299, 19.473], [8.764, 1.879, 19.565], [9.997, 8.984, 21.429], [8.652, 0.19, 23.296], [0.678, 0.19, 23.106], [5.927, 0.19, 23.096], [9.831, 3.879, 16.407], [9.764, 5.444, 23.581], [0.425, 8.67, 15.396], [7.125, 6.441, 17.063], [1.593, 1.466, 14.52], [5.828, 9.308, 16.897], [4.257, 7.57, 14.024], [3.532, 5.269, 19.724], [6.764, 0.452, 16.33], [8.773, 0.778, 15.926], [2.755, 5.165, 12.651], [8.86, 2.226, 17.361], [5.302, 7.38, 16.723], [8.864, 5.346, 17.569], [6.048, 10.018, 12.917], [1.298, 10.054, 14.338], [5.431, 4.883, 9.734], [1.246, 4.386, 14.739], [7.405, 6.82, 15.131], [7.278, 8.724, 20.73], [8.681, 9.059, 19.265], [5.282, 2.346, 17.314], [2.238, 0.26, 19.532], [4.433, 5.727, 13.465], [1.048, 4.113, 17.277], [2.019, 8.94, 21.345], [1.939, 5.582, 20.866], [7.471, 0.26, 19.255], [3.394, 5.435, 17.672], [4.253, 4.479, 14.996], [4.766, 0.358, 19.759], [3.221, 1.704, 11.703], [7.35, 1.916, 21.152], [3.395, 1.819, 20.072], [2.8, 9.284, 12.129], [4.254, 9.435, 13.467], [1.683, 2.688, 12.858], [2.667, 4.21, 16.188]]}, "run_times": ["melt and quench of 2 cells with the learned potential PET-MAD, 64 runs (180 atoms): 2,368 to 6,278 s each on 4 vCPUs (AMD EPYC, Intel Xeon).", "r²SCAN relaxation, 126 runs (180 atoms): 95 to 953 s each on 16 vCPUs (AMD EPYC, Intel Xeon).", "HSE06 single point, 4 runs (180 atoms): 495 to 912 s each on 16 vCPUs (AMD EPYC, Intel Xeon)."]}